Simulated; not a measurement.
{"reaction": "NbHCl4 → NbCl3 + HCl", "what": "Reductive elimination of H–Cl from tetrachlorohydridoniobium, in the gas", "about": "Each species is calculated as one uncharged molecule in vacuum, in its lowest form found, whatever its form in a real solid, liquid or vapour. Molecules are chosen to fill series, and some have never been made.", "series": ["Reductive elimination of H–Cl from MHCl4, in the gas", "Reductive elimination of H–X from NbHX4, in the gas"], "method": {"program": "The DFT code, in Gaussian basis sets, with all electrons and scalar relativity (X2C).", "structures": "Shapes, conformers and spins were searched with the learned potential OrbMol-v2. The lowest few of each spin were then relaxed in PBE0-D3(BJ), which also gave the harmonic vibrations. That used x2c-TZVPPall on C and H, and the energies' basis on other atoms.", "energies": "Single points on those structures, each with a search for lower electronic states, in x2c-TZVPPall (quadruple zeta from K on) with added diffuse functions, and with no counterpoise correction. Open shells are unrestricted, and so is a singlet where that lowers it. Each species has the spin that is lowest in ωB97M-V, which is the main method. ωB97M(2) is a double hybrid. Its second-order term can fail badly for a partly filled d shell, above all in the first row.", "CCSD(T)": "On restricted Hartree–Fock orbitals, in x2c-TZVPPall, plus MP2's change on going to x2c-QZVPPall with added diffuse functions. Hf to Hg instead have cc-pwCVTZ-PP and cc-pwCVQZ-PP, with core potentials. The valence is correlated, with any shells just under it, and the rest is frozen. It isn't extrapolated to a complete basis.", "thermal_terms": "An ideal gas at 1 bar, of rigid rotors with PBE0-D3(BJ)'s unscaled harmonic vibrations. The entropy of modes under about 100 cm⁻¹ is damped by Grimme's formula. Only one conformer counts, so entropies and free energies of floppy molecules are rough. All the methods share these terms, and the spin–orbit shift.", "charges_and_bond_orders": "Intrinsic charges and spin populations come from the DFT code's own form of intrinsic atomic orbitals, and bond orders are Wiberg–Mayer indices in similar orbitals.", "spin_orbit_coupling": "Its shift is that of self-consistent two-component PBE0, in a triple-zeta basis with spin–orbit core potentials on heavy atoms. A light degenerate radical has its first-order lowering instead, and a free F, Cl or Br atom has its hydride's shift plus that lowering (an atom's from the DFT code's built-in PBE atom)."}, "check_against_measurements": "This reaction counts as unchecked, as the check had too few cases like it. On 16 measured enthalpies of reductive elimination (of H2, CH4, SiH4 or a halogen, mostly from groups 13 and 14), ωB97M-V is off by a mean of 11 kJ/mol (3.7%), and passes the marks that were set beforehand.", "check_of_the_search": "Of 139 random reactions that were searched again, with 2.5 times the effort and other random starts, 0 of 263 species and 2 of 32 saddles came out over 4 kJ/mol lower. The largest fall in a barrier was 41 kJ/mol (13%). The reaction enthalpies moved by a mean of 0.1 kJ/mol (0.04%). That leaves out 1 whose repeat hadn't ended.", "doubts": ["Some of these results are doubtful; see the notes after them."], "products_less_reactants": {"enthalpy_at_298_K_kJ_per_mol": {"ωB97M-V": 145.9, "PBE0-D3(BJ)": 161.3, "r²SCAN-D4": 184.0, "ωB97M(2)": 159.4, "CCSD(T)": 160.7}, "agreement": "The 5 values agree on its sign. They span 38 kJ/mol, or 26% of ωB97M-V's.", "its_parts_kJ_per_mol": {"ωB97M-V electronic energy": 149.6, "spin–orbit shift": -0.5, "PBE0-D3(BJ) zero-point energy": -7.8, "heating to 298 K": 4.6}, "PBE0-D3(BJ)_entropy_at_298_K_J_per_mol_K": 166, "ωB97M-V_Gibbs_energy_at_1_bar_kJ_per_mol": {"298 K": 96, "500 K": 64, "700 K": 32}, "D3(BJ)_dispersion's_part_of_PBE0's_value_kJ_per_mol": 11.1}, "barrier": {"path": "One step, in the reactant's spin, in which a hydrogen moves from the centre to the ligand, which leaves. No other mechanism was searched, and one may be faster. No saddle in the product's spin was searched, nor the crossing to it, so the real rate may be higher or lower by powers of ten.", "search": "It's the lowest found in 16 tries with the learned potential OrbMol-v2, refined in ωB97M-V. It was followed downhill to both sides in ωB97M-V too.", "check_against_measurements": "This reaction counts as unchecked, as the check had too few cases like it. A check on 9 measured activation energies (of β-hydride elimination from alkyls of B, Al and Ga, and of the decay of SiH4, Si2H6 and GeH4) missed its marks, as only 5 gave a saddle in PBE0. With ωB97M-V added for such saddles, 9 of the same cases give one, and ωB97M-V is off by a mean of 10 kJ/mol (6.3%), and most on Si2H6, whose saddle lies under its products. Its changes between like molecules are 83% off, and too few are clear for a verdict.", "notes": ["PBE0-D3(BJ) gave no saddle here that could be followed down to both sides, so for this barrier the structures and vibrations of the saddle and the reactants are ωB97M-V's.", "The saddle is a singlet, and leads to products of that spin or to their complex. Reaching the triplet product needs a change of spin, and a saddle in that spin may lie lower."], "from_the_separate_reactants_to_the_saddle_without_tunnelling": {"enthalpy_at_298_K_kJ_per_mol": {"ωB97M-V": 160.7, "PBE0-D3(BJ)": 172.3, "r²SCAN-D4": 186.5, "ωB97M(2)": 176.4, "CCSD(T)": 185.2}, "agreement": "The 5 values agree on its sign. They span 26 kJ/mol, or 16% of ωB97M-V's.", "its_parts_kJ_per_mol": {"ωB97M-V electronic energy": 167.5, "spin–orbit shift": -0.5, "ωB97M-V zero-point energy": -8.6, "heating to 298 K": 2.3}, "ωB97M-V_entropy_at_298_K_J_per_mol_K": 24, "ωB97M-V_Gibbs_energy_at_1_bar_kJ_per_mol": {"298 K": 153, "500 K": 150, "700 K": 148}, "D3(BJ)_dispersion's_part_of_PBE0's_value_kJ_per_mol": 1.4}, "saddle_in_ωB97M-V_with_PBE0's_charges_and_orders": {"imaginary_wavenumber_cm⁻¹": 439, "breaking": [{"bond": "Nb–H", "length_Å": 2.203, "order": 0.2}, {"bond": "Nb–Cl", "length_Å": 2.653, "order": 0.43}], "forming": [{"bond": "Cl–H", "length_Å": 1.344, "order": 0.73}], "moving_hydrogen's_intrinsic_charge_e": 0.2, "centre's_intrinsic_charge_e": 0.97, "atoms_Å": "Nb 0.000 0.000 0.000; H -0.589 -0.159 -2.117; Cl -0.308 2.209 0.451; Cl -1.665 -1.225 0.998; Cl 2.248 -0.445 -0.141; Cl -0.337 -1.478 -2.177"}}, "rates": {"method": "Transition-state theory for this one path, with no tunnelling or recrossing. It's capped where the step or its reverse would outrun the collisions of hard spheres 5 Å across. No saddle in the product's spin was searched, nor the crossing to it, so the real rate may be higher or lower by powers of ten. It's the forward rate alone, in the high-pressure limit, so a small molecule at a reactor's pressure can be far slower, and a surface far faster. The rates aren't checked against measurements, and an error of 10 kJ/mol changes one 8-fold at 300 °C. The methods share their entropies, whose error can be tenfold too, and isn't in the spread.", "200 °C": {"log10_of_the_rate_per_s": {"ωB97M-V": -3.6, "PBE0-D3(BJ)": -4.9, "r²SCAN-D4": -6.5, "ωB97M(2)": -5.4, "CCSD(T)": -6.3}, "spread_across_methods_in_powers_of_ten": 2.9, "in_ωB97M-V": {"set_by": "the saddle", "ΔH_kJ_per_mol": 161, "log10_of_the_prefactor_of_exp(−ΔH/RT)_per_s": 14.1}}, "300 °C": {"log10_of_the_rate_per_s": {"ωB97M-V": -0.5, "PBE0-D3(BJ)": -1.6, "r²SCAN-D4": -2.9, "ωB97M(2)": -2.0, "CCSD(T)": -2.8}, "spread_across_methods_in_powers_of_ten": 2.4, "in_ωB97M-V": {"set_by": "the saddle", "ΔH_kJ_per_mol": 160, "log10_of_the_prefactor_of_exp(−ΔH/RT)_per_s": 14.1}}, "400 °C": {"log10_of_the_rate_per_s": {"ωB97M-V": 1.7, "PBE0-D3(BJ)": 0.8, "r²SCAN-D4": -0.3, "ωB97M(2)": 0.4, "CCSD(T)": -0.2}, "spread_across_methods_in_powers_of_ten": 2.0, "in_ωB97M-V": {"set_by": "the saddle", "ΔH_kJ_per_mol": 160, "log10_of_the_prefactor_of_exp(−ΔH/RT)_per_s": 14.1}}}, "species": [{"species": "NbHCl4", "name": "tetrachlorohydridoniobium", "formula": "HCl4Nb", "spin": "singlet", "starts_relaxed": {"by the learned potential": 16, "by DFT, until clearly higher": 3}, "in_PBE0-D3(BJ)": {"bonds_to_the_centre": [{"ligand": "H", "count": 1, "distances_Å": {"Nb–H": 1.706}, "bond_order": 0.84, "relaxed_force_constant_N_per_m": 216, "ligand's_intrinsic_charge_e": -0.11}, {"ligand": "Cl", "count": 2, "distances_Å": {"Nb–Cl": 2.289}, "bond_order": 1.0, "relaxed_force_constant_N_per_m": 240, "ligand's_intrinsic_charge_e": -0.28}, {"ligand": "Cl", "count": 2, "distances_Å": {"Nb–Cl": 2.258}, "bond_order": 1.06, "relaxed_force_constant_N_per_m": 260, "ligand's_intrinsic_charge_e": -0.25}], "angles_degrees": {"Cl–Nb–Cl": [97, 121, 151], "Cl–Nb–H": [76, 120]}, "centre's_charge_e": {"intrinsic": 1.17, "Bader": 2.28}, "dipole_moment_D": 0.32, "highest_filled_level_eV": -8.58, "orbital_gap_eV": 4.79, "zero_point_energy_kJ_per_mol": 34.2, "entropy_at_298_K_J_per_mol_K": 376, "strongest_harmonic_infrared_bands_[cm⁻¹,km/mol]": [[370, 16], [402, 107], [412, 26], [420, 204], [1945, 71]], "atoms_Å": "Nb 0.000 0.000 0.000; H -0.541 0.818 -1.396; Cl -0.233 2.175 0.672; Cl -1.503 -0.894 1.427; Cl 2.214 -0.180 0.404; Cl -0.127 -1.631 -1.600"}}, {"species": "NbCl3", "name": "niobium trichloride", "formula": "Cl3Nb", "spin": "triplet", "⟨S²⟩_in_ωB97M-V": 2.005, "spins_tried": ["singlet", "triplet"], "electronic_energies_of_other_low_spins_over_this_one_kJ_per_mol": {"broken-symmetry singlet (a mixture of spins, with ⟨S²⟩ = 0.77 in ωB97M-V)": {"ωB97M-V": 16.1, "PBE0-D3(BJ)": 22.2, "r²SCAN-D4": 16.5, "ωB97M(2)": 19.9}}, "starts_relaxed": {"by the learned potential": 34, "by DFT, until clearly higher": 10}, "in_PBE0-D3(BJ)": {"bonds_to_the_centre": [{"ligand": "Cl", "count": 2, "distances_Å": {"Nb–Cl": 2.283}, "bond_order": 1.01, "relaxed_force_constant_N_per_m": 211, "ligand's_intrinsic_charge_e": -0.35}, {"ligand": "Cl", "count": 1, "distances_Å": {"Nb–Cl": 2.264}, "bond_order": 1.05, "relaxed_force_constant_N_per_m": 260, "ligand's_intrinsic_charge_e": -0.32}], "angles_degrees": {"Cl–Nb–Cl": [110, 125]}, "centre's_charge_e": {"intrinsic": 1.02, "Bader": 1.74}, "centre's_intrinsic_spin_population": 2.01, "dipole_moment_D": 0.95, "highest_filled_level_eV": -6.39, "orbital_gap_eV": 2.85, "zero_point_energy_kJ_per_mol": 8.4, "entropy_at_298_K_J_per_mol_K": 355, "strongest_harmonic_infrared_bands_[cm⁻¹,km/mol]": [[381, 195], [447, 127]], "atoms_Å": "Nb 0.000 0.000 0.000; Cl 1.043 -1.493 -1.377; Cl 0.012 2.247 -0.273; Cl -1.061 -1.104 1.693"}}, {"species": "HCl", "name": "hydrogen chloride", "formula": "HCl", "smiles": "Cl", "spin": "singlet"}], "notes_on_the_results": {"doubts": ["In ωB97M-V, the saddle is a mixture of spins (⟨S²⟩ is 0.67, against 0.00 for a pure singlet), and its energy isn't corrected for that."]}, "run_times": ["search over shapes, conformers and spins, with the learned potential OrbMol-v2, 3 runs (2 to 6 atoms): 9 to 16 s each on 4 vCPUs (AMD EPYC).", "PBE0-D3(BJ) relaxations and vibrations, in the DFT code, 3 runs (2 to 6 atoms): 4 to 1,476 s each on 4 vCPUs (AMD EPYC).", "single points in four functionals, with PBE0's charges and bond orders, in the DFT code, 6 runs (2 to 6 atoms): 8 to 168 s each on 4 vCPUs (AMD EPYC).", "PBE0 single points without and with spin–orbit coupling, in the DFT code, 5 runs (2 to 6 atoms): 3 to 141 s each on 4 vCPUs (AMD EPYC).", "CCSD(T) in a triple-zeta basis, and MP2 in a quadruple-zeta one, in the DFT code, 3 runs (6 atoms): 29 to 40 s each on 16 vCPUs (AMD EPYC).", "CCSD(T) in a triple-zeta basis, and MP2 in a quadruple-zeta one, in the DFT code (4 atoms): 147 s on 8 vCPUs (AMD EPYC).", "CCSD(T) in a triple-zeta basis, and MP2 in a quadruple-zeta one, in the DFT code (2 atoms): 3 s on 4 vCPUs (AMD EPYC).", "search for the saddle point, with the learned potential OrbMol-v2 (6 atoms): 51 s on 4 vCPUs (AMD EPYC).", "PBE0-D3(BJ) saddle search and vibrations, in the DFT code (6 atoms): 1,275 s on 4 vCPUs (AMD EPYC).", "ωB97M-V saddle search, relaxations and vibrations, in the DFT code (6 atoms): 1,332 s on 8 vCPUs (AMD EPYC)."]}